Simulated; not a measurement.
{"formula": "CaGa2P2", "space_group": "P6_3/mmc", "property": "lattice thermal conductivity", "of": {"temperature_K": 600}, "method": {"name": "the phonons' Boltzmann equation with three-phonon, four-phonon and isotope scattering, and wave-like tunnelling between branches, on forces from r²SCAN", "program": "The DFT code, phono3py 4.13 and FourPhonon 1.3, with our own scripts for the force constants", "known_error": "In our test of r²SCAN near 300 K on 44 crystals that are bonded in three dimensions, it lay typically 13% above single crystals' measured values and 50% above polycrystals', and one in ten was off by a factor of 2."}, "notes": ["The crystal is taken as perfectly ordered, and any mixing of its elements on one kind of site, as in a solid solution, would usually lower the conductivity, and greatly if their masses differ widely.", "The conductivity is a mean over directions, for the perfect lattice as it is at 0 K, whether or not that survives to this temperature.", "The force constants were fitted to the forces in 68 randomly displaced supercells, with Born charges found by perturbation theory with r²SCAN.", "The strongest bonds set the cubic forces' share, which says little of a loosely held atom.", "The carriers' medians are weighted by the heat that each mode carries, and that of the free path needn't be the product of the other two. These medians follow whichever modes still carry the heat, so more scattering can raise them.", "Branches are counted from the lowest at each wavevector.", "The phonons' mesh has 867 wavevectors, and a listed mode's share of the heat is that of all its equivalent wavevectors together. The modes nearest Γ also stand for the longer waves that the mesh misses, so their shares, and those of the lowest frequencies, depend on the mesh.", "Tunnelling between branches is in the conductivity, and is left out of the shares of the heat and of the medians.", "The grains' walls are taken to scatter every phonon. The values by axis within one grain have the bulk crystal's tunnelling.", "Wavevectors q are in the reciprocal axes of the conventional cell."], "caution": "Some of these results are doubtful; see the notes after them.", "values": {"conductivity_W_per_m_K": 4.6, "conductivity_by_axis_W_per_m_K": {"a": 5.0, "b": 5.0, "c": 3.9}, "isotopically_pure_conductivity_W_per_m_K": 4.7, "conductivity_in_100_nm_grains_W_per_m_K": 3.4, "conductivity_by_axis_within_one_100_nm_grain_W_per_m_K": {"a": 3.7, "b": 3.7, "c": 2.9}, "frequency_below_which_heat_is_carried_in_100_nm_grains_cm-1": {"50%": 92, "90%": 189}, "percent_of_heat_by_the_lowest_three_branches_in_100_nm_grains": 41, "lattice_thermal_diffusivity_mm2_per_s": 2.4, "isochoric_heat_capacity_MJ_per_m3_K": 1.93, "heat_carriers": {"median_free_path_nm": 21, "median_speed_km_per_s": 3.0, "median_lifetime_ps": 7.2, "percent_of_heat_capacity_that_carries_half_the_heat": 1.5}, "frequency_below_which_heat_is_carried_cm-1": {"50%": 76, "90%": 171}, "percent_of_heat_by_frequency_cm-1": {"0 to 25": 10, "25 to 50": 21, "50 to 75": 19, "75 to 100": 19, "100 to 125": 13, "125 to 150": 5, "150 to 175": 4, "175 to 200": 3, "200 to 225": 2, "over 225": 4}, "percent_of_heat_by_branch": {"1": 15, "2": 20, "3": 18, "4": 8, "5": 9, "6": 3, "7 to 30": 28}, "modes_that_carry_the_most_heat": [{"branch": 2, "at": "q = (1/17, 0, 0)", "equivalent_wavevectors": 6, "frequency_cm-1": 22, "speed_km_per_s": 3.6, "lifetime_ps": 88, "percent_of_heat": 5.8}, {"branch": 3, "at": "q = (1/17, 0, 0)", "equivalent_wavevectors": 6, "frequency_cm-1": 36, "speed_km_per_s": 6.1, "lifetime_ps": 30, "percent_of_heat": 5.6}, {"branch": 2, "at": "q = (1/17, 0, 1/3)", "equivalent_wavevectors": 12, "frequency_cm-1": 33, "speed_km_per_s": 3.5, "lifetime_ps": 36, "percent_of_heat": 4.6}, {"branch": 3, "at": "q = (0, 0, 1/3)", "equivalent_wavevectors": 2, "frequency_cm-1": 41, "speed_km_per_s": 5.9, "lifetime_ps": 28, "percent_of_heat": 2.3}, {"branch": 1, "at": "q = (1/17, 0, 0)", "equivalent_wavevectors": 6, "frequency_cm-1": 20, "speed_km_per_s": 3.4, "lifetime_ps": 38, "percent_of_heat": 2.3}, {"branch": 5, "at": "q = (1/17, 0, 1/3)", "equivalent_wavevectors": 12, "frequency_cm-1": 53, "speed_km_per_s": 4.3, "lifetime_ps": 11, "percent_of_heat": 2.1}, {"branch": 3, "at": "q = (1/17, 1/17, 0)", "equivalent_wavevectors": 6, "frequency_cm-1": 61, "speed_km_per_s": 5.3, "lifetime_ps": 18, "percent_of_heat": 2.1}, {"branch": 1, "at": "q = (1/17, 0, 1/3)", "equivalent_wavevectors": 12, "frequency_cm-1": 32, "speed_km_per_s": 3.5, "lifetime_ps": 16, "percent_of_heat": 2.1}], "heat_capacity_weighted_anharmonic_linewidth_percent_of_frequency": 2.0, "cubic_forces_at_classical_thermal_displacements_percent_of_harmonic": 25, "four_phonon_percent_of_heat_carrying_phonons_scattering": 9, "tunnelling_percent_of_conductivity": 6}, "structure": {"cell": {"a": 3.84, "c": 16.398}, "sites": [["Ca", "2a", 0, 0, 0], ["Ga", "4f", "1/3", "2/3", 0.1754], ["P", "4f", "1/3", "2/3", 0.6155]], "relaxed_in": "r²SCAN", "starting_structure": "a calculated one from the Materials Project"}, "ground_state": {"method": "r²SCAN", "program": "dft", "energy_above_hull_meV_per_atom": 0, "magnetic_order": "none"}, "notes_on_the_results": {"notes": ["The conductivity would be 11% higher without four-phonon scattering, and 1% lower in the relaxation-time approximation.", "Our own correction for the longest sound waves, which phono3py's mesh samples poorly, gives 10% of the conductivity.", "Tunnelling isn't calculated again for the mean values without four-phonon scattering, with one isotope of each element and in grains, but is held at 0.26 W/(m K).", "By the fitted force constants, the lowest optical mode at Γ is 61 cm⁻¹, moving the atoms mostly perpendicular to c, with 56% of its kinetic energy on Ga, 23% on P and 21% on Ca; and the lowest mode of the waves that double the cell, at A, is 35 cm⁻¹, moving the atoms mostly perpendicular to c, with 59% of its kinetic energy on Ga, 25% on P and 16% on Ca. Under 40 cm⁻¹ the fit can be off by tens of cm⁻¹, and can hide a weak instability.", "A separate calculation of its harmonic spectrum, by frozen waves, found no imaginary mode at its own wavevectors.", "The remaining notes are on the crystal's structure and ground state.", "In r²SCAN, a gap as narrow as this crystal's is often half the real one, or less."]}, "run_times": {"this_property": ["Drawing of randomly displaced supercells: 1 s on 4 vCPUs (AMD EPYC).", "r²SCAN single point, 72 runs: from 16 s (30 atoms, 32 k-points) to 56 s (50 atoms, 48 k-points) on 16 vCPUs (AMD EPYC), summing to 32 min.", "r²SCAN DFPT permittivity and Born charges with their ground state (10 atoms, 128 k-points, 784-point k-mesh for the density and further k-points of its own for the field's response): 44 s on 16 vCPUs (AMD EPYC).", "phono3py and FourPhonon, phonon Boltzmann transport with three-phonon scattering and randomly sampled four-phonon processes, after a fit of force constants to given forces (10 atoms, 867 three-phonon q-points): 2.5 min on 16 vCPUs (AMD EPYC).", "Together these used 9.4 vCPU-hours."]}}